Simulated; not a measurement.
{"formula": "ScRhZn11", "space_group": "C2/m", "property": "electric field gradients and quadrupole couplings", "method": {"name": "r²SCAN", "program": "dft", "known_error": "In our tests on 74 crystals, 83 quadrupole couplings of various elements lay typically 10% from the measured ones, and within 25% four times in five, though small ones can be far off."}, "notes": ["The gradients are for atoms at rest. Vzz is the tensor's principal value of largest size. A coupling is the size of eQVzz/h, for the isotope's tabulated quadrupole moment Q (Stone, IAEA, INDC(NDS)-0833, 2021). A site's number counts its element's sites in the structure's order.", "At Rh, Zn1, Zn2, Zn3 and Zn4, a coarser mesh of k-points may change the gradient by up to a quarter, or by 0.04 × 10²¹ V/m² where it is small."], "caution": "Some of these results are doubtful; see the notes after them.", "structure": {"cell": {"a": 5.055, "b": 12.381, "c": 6.588, "beta": 111.48}, "sites": [["Sc", "2a", 0, 0, 0], ["Rh", "2c", 0, 0, 0.5], ["Zn", "2d", 0, 0.5, 0.5], ["Zn", "4e", 0.25, 0.25, 0], ["Zn", "8j", 0.1063, 0.3932, 0.2121], ["Zn", "8j", 0.1596, 0.1733, 0.3519]], "relaxed_in": "r²SCAN", "starting_structure": "a calculated one from the Alexandria database"}, "values": {"sites": {"Sc": {"Vzz_1e21_V_per_m2": -1.53, "asymmetry": 0.13, "Vzz_axis": "along c (towards a neighbouring Rh)", "isotope": "45Sc", "quadrupole_coupling_size_MHz": 8.14, "highest_NQR_line_MHz": 1.74}, "Rh": {"Vzz_1e21_V_per_m2": -1.41, "asymmetry": 0.27}, "Zn1": {"Vzz_1e21_V_per_m2": -7.48, "asymmetry": 0.45, "isotope": "67Zn", "quadrupole_coupling_size_MHz": 22.1, "highest_NQR_line_MHz": 6.39}, "Zn2": {"Vzz_1e21_V_per_m2": 1.06, "asymmetry": 0.99, "isotope": "67Zn", "quadrupole_coupling_size_MHz": 3.12, "highest_NQR_line_MHz": 0.827}, "Zn3": {"Vzz_1e21_V_per_m2": -4.48, "asymmetry": 0.65, "isotope": "67Zn", "quadrupole_coupling_size_MHz": 13.2, "highest_NQR_line_MHz": 3.71}, "Zn4": {"Vzz_1e21_V_per_m2": -3.78, "asymmetry": 0.86, "isotope": "67Zn", "quadrupole_coupling_size_MHz": 11.2, "highest_NQR_line_MHz": 3.02}}}, "ground_state": {"method": "r²SCAN", "program": "dft", "energy_above_hull_meV_per_atom": 43, "magnetic_order": "none"}, "notes_on_the_results": {"notes": ["Where the asymmetry is near 1, Vzz's sign and axis say little."]}, "run_times": {"this_property": ["r²SCAN single point with electric field gradients, 2 runs (13 atoms): 17 s (450 k-points) and 52 s (1,120 k-points) on 16 vCPUs (Intel Xeon)."]}}